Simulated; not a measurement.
{"formula": "EuPd2Si2", "space_group": "I4/mmm", "property": "relaxed structure and ground state", "method": {"name": "RPBE", "program": "dft", "in_general": "The crystal is relaxed with density functional theory in a plane-wave PAW code, using RPBE, a GGA functional, with spin. DFT starts from a learned potential's guess (PET-MAD or PET-OMat) where that lies near the starting structure, and from the starting structure too where the guess goes far. A few collinear magnetic orders are tried wherever a moment survives, and the relaxation keeps the starting symmetry unless such an order lowers it. All this is at 0 K, for perfectly ordered crystals, without zero-point energy, spin–orbit coupling, a Hubbard U or long-range dispersion forces."}, "notes": ["Eu's 4f electrons are in the valence. Functionals often place such levels poorly, and we haven't tested RPBE on them."], "values": {"volume_Å3_per_atom": 18.47, "density_g_per_cm3": 7.57, "formation_energy_eV_per_atom": -0.795, "band_gap_eV": 0.0, "magnetic_order": "antiferromagnetic", "net_spin_moment_μB_per_formula_unit": 0.0, "largest_atomic_spin_moment_μB": 6.66}, "structure": {"cell": {"a": 4.283, "c": 10.069}, "sites": [["Eu", "2a", 0, 0, 0], ["Pd", "4d", 0, 0.5, 0.25], ["Si", "4e", 0, 0, 0.3791]], "relaxed_in": "RPBE", "starting_structure": "a calculated one from the Materials Project", "before_relaxation": {"space_group": "I4/mmm", "cell": {"a": 4.237, "c": 9.953}, "sites": [["Eu", "2a", 0, 0, 0], ["Pd", "4d", 0, 0.5, 0.25], ["Si", "4e", 0, 0, 0.3785]]}}, "notes_on_the_results": {"notes": ["Relaxed EuPd₂Si₂: space group I4/mmm, 5 atoms in the primitive cell, 18.47 Å³ per atom, 7.57 g/cm³", "Neighbours: Eu has 8 Si at 3.26 Å and 8 Pd at 3.30 Å [2 more Si at 3.82 Å]. Pd has 4 Si at 2.50 Å, 4 Pd at 3.03 Å and 4 Eu at 3.30 Å. Si has 1 Si at 2.44 Å, 4 Pd at 2.50 Å and 4 Eu at 3.26 Å [1 more Eu at 3.82 Å].", "Formation energy: −0.795 eV per atom, from hcp Eu (space group P6_3/mmc, ferromagnetic in RPBE; RPBE puts this form 24 meV per atom lower than bcc Eu), fcc Pd (space group Fm-3m, ferromagnetic in RPBE, unlike the real metal) and Si (space group Fd-3m).", "Magnetism: antiferromagnetic, with no net moment. Spins are parallel out to 4.28 Å, and opposed in all of the Eu–Eu pairs at 5.88 Å and in none at 6.06 Å. The spins form alternating (001) layers, 5.0 Å apart. The moments within atomic spheres, whose radii are about 0.4 of each atom's shortest bond and so grow with it, are Eu ±6.66 μB.", "This is the lowest state found from four collinear starts. On the structure relaxed from parallel spins, rougher runs with fewer k-points give the states these energies in meV per Eu, by the share of Eu–Eu pairs that are opposed: this order (none at 4.29 Å and all at 5.87 Å), −13.8; all at 4.29 Å and half at 5.87 Å, −8.7; half at 4.29 Å and half at 5.87 Å, −2.3; parallel, 0. With each relaxed and with the full k-points, this state lies 14.3 meV per Eu below parallel spins.", "Band gap (RPBE): none, so it is a metal. The density of states at the Fermi level, averaged over about 0.1 eV, is 0.91 per eV per atom."]}, "run_times": {"this_calculation": ["RPBE single point, 10 runs (spin-polarised): from 5 s (5 atoms, 432 k-points, light settings) to 22 s (10 atoms, 486 k-points) on 4 vCPUs (AMD EPYC), summing to 1.8 min.", "RPBE relaxation (5 atoms, 512 k-points, spin-polarised, 6 steps): 12 s on 4 vCPUs (AMD EPYC).", "RPBE relaxation (10 atoms, 486 k-points, spin-polarised, 5 steps): 17 s on 16 vCPUs (AMD EPYC).", "RPBE single point with band energies (10 atoms, 486 k-points, bands at 126 k-points, spin-polarised): 10 s on 16 vCPUs (AMD EPYC).", "Together these used 15 vCPU-minutes."]}}